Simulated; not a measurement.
{"formula": "Ba6Si2Sb", "space_group": "Immm", "property": "relaxed structure and formation energy", "method": {"name": "r²SCAN", "program": "dft", "known_error": "On alloys and other crystals with few anions or none in our tests, it missed measured formation enthalpies by 0.05 eV per atom and volumes by 1.5% on average. Its competing phases and elements may have used any of our builds. Put on one zero, their energies agreed within 0.13 meV per atom in nine of ten, but about one magnetic run in fifty ended in another state."}, "notes": ["A learned potential took the relaxation's first steps, and DFT finished it. No distortion of lower symmetry was looked for, except any that an order of spins or orbitals brings, so the crystal may be unstable against one.", "The values with spin–orbit coupling rest on a further run, with no atom moved and the spins started along c. All the others leave it out.", "The hull is built from a list of measured and predicted phases of these elements, in the same method. Most of those were relaxed by a learned potential and then loosely by DFT, which in a few left the potential's cell as it was.", "The states at the Fermi level are averaged over about 0.1 eV.", "A label such as Ba1 counts that element's sites, in the structure's order.", "The formation energy is relative to bcc Ba, diamond Si and rhombohedral Sb.", "Our list of phases has no other structure of this formula, so none was compared."], "caution": "Some of these results are doubtful; see the notes after them.", "values": {"formation_energy_eV_per_atom": -0.612, "energy_above_hull_meV_per_atom": 59, "cohesive_energy_eV_per_atom": 3.29, "band_gap_eV": 0.0, "states_at_fermi_level_per_eV_per_atom": 0.33, "unenhanced_sommerfeld_coefficient_mJ_per_K2_per_mol_of_atoms": 0.77, "density_g_per_cm3": 4.5, "volume_Å3_per_atom": 41.1, "magnetic_order": "ferromagnetic", "kind_of_order_is_decided_in_this_method": false, "net_moment_μB_per_formula_unit": 0.59, "formation_energy_with_spin_orbit_eV_per_atom": -0.613, "band_gap_with_spin_orbit_eV": 0.0, "states_at_fermi_level_with_spin_orbit_per_eV_per_atom": 0.33, "dimensions_of_bonding": 3, "is_polar": false, "nearest_neighbours_Å": {"Si–Si": 2.45, "Ba–Si": 3.3, "Ba–Sb": 3.59}, "neighbours": {"Ba1": "2 Si at 3.38 and 3.91 Å, 2 Sb at 3.59 and 4.06 Å and 8 Ba at 4.03 to 4.21 Å", "Ba2": "3 Si (2 at 3.30 and 1 at 3.39 Å), 1 Sb at 3.87 Å and 10 Ba at 4.03 to 4.39 Å", "Ba3": "3 Si (2 at 3.39 and 1 at 3.89 Å), 2 Sb at 3.72 and 4.34 Å and 9 Ba at 4.08 to 4.35 Å", "Si1 and Si2": "1 Si at 2.45 to 2.51 Å and 8 Ba (6 at 3.30 to 3.39 and 2 at 3.89 to 3.91 Å)", "Sb1": "12 Ba (4 at 3.87, 4 at 4.06 and 4 at 4.34 Å) [icosahedron]", "Sb2": "8 Ba (4 at 3.59 and 4 at 3.72 Å) [cube]"}, "lowest_mixture_of_other_formulas": [{"formula": "Ba2Si", "space_group": "Pnma", "share_of_atoms": 0.667, "formation_energy_eV_per_atom": -0.448, "structure_is_from": "the Materials Project"}, {"formula": "Ba5Sb3", "space_group": "P6_3/mcm", "share_of_atoms": 0.296, "formation_energy_eV_per_atom": -1.255, "structure_is_from": "the Materials Project"}, {"formula": "Ba", "share_of_atoms": 0.037}], "energy_above_that_mixture_meV_per_atom": 59}, "structure": {"cell": {"a": 10.869, "b": 11.484, "c": 11.855}, "sites": [["Ba", "8l", 0, 0.2903, 0.2244], ["Ba", "8m", 0.2021, 0, 0.1788], ["Ba", "8n", 0.2829, 0.3169, 0], ["Si", "4g", 0, 0.1093, 0], ["Si", "4i", 0, 0, 0.3965], ["Sb", "2b", 0, 0.5, 0.5], ["Sb", "2d", 0.5, 0, 0.5]], "relaxed_in": "r²SCAN", "before_relaxation": {"source": "a calculated one from the Alexandria database", "space_group": "Immm", "cell": {"a": 10.912, "b": 11.524, "c": 11.903}, "sites": [["Ba", "8l", 0, 0.2904, 0.2248], ["Ba", "8m", 0.2022, 0, 0.1793], ["Ba", "8n", 0.2826, 0.317, 0], ["Si", "4g", 0, 0.1094, 0], ["Si", "4i", 0, 0, 0.3964], ["Sb", "2b", 0, 0.5, 0.5], ["Sb", "2d", 0.5, 0, 0.5]]}}, "notes_on_the_results": {"notes": ["The magnetic order is undecided, since a rougher run with opposed spins, which are slight within the atomic spheres, ended near or below parallel spins and wasn't followed up. DFT often gives a metal weak moments that the real one lacks, so this one's may not be real.", "In its magnetic order, a distortion shifts atoms by up to 0.03 Å, which is averaged out in the structure that is given."]}, "run_times": {"relaxation_and_ground_state": ["The learned potential PET-MAD, first guess at the structure, which DFT may not use (18 atoms): 9 s on 4 vCPUs (AMD EPYC).", "r²SCAN single point (18 atoms, 16 k-points, spin-polarised): 60 s on 4 vCPUs (AMD EPYC).", "r²SCAN single point, 9 runs (18 atoms, 72 k-points, light settings): from 9 s to 84 s (spin-polarised) on 16 vCPUs (AMD EPYC), summing to 4.4 min.", "r²SCAN relaxation, 3 runs (18 atoms): from 16 s (5×5×5 k-mesh, 2 steps) to 2.9 min (5×5×5 k-mesh, spin-polarised, 5 steps) on 16 vCPUs (AMD EPYC), summing to 3.6 min.", "r²SCAN single point with band energies (18 atoms, 5×5×5 k-mesh, bands at 102 k-points, spin-polarised): 1.9 min on 16 vCPUs (AMD EPYC).", "r²SCAN single point with density of states (18 atoms, 3×3×3 k-mesh, 6×6×6 k-mesh for the density of states, spin-polarised): 43 s on 16 vCPUs (AMD EPYC).", "r²SCAN+SOC single point with density of states (18 atoms, 3×3×3 k-mesh, 6×6×6 k-mesh for the density of states): 2.6 min on 16 vCPUs (AMD EPYC).", "Together these used 3.6 vCPU-hours."]}}